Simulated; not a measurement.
{"formula": "LaBiCu2O2S2", "space_group": "P4mm", "property": "point defect", "of": {"defect": "O vacancy"}, "method": {"name": "r²SCAN supercell at one k-point, searched from several starting structures in PBEsol, corrected for its size, and set against HSE06's band edges", "program": "VASP 6.6.1, with our DFT code for the band edges and the permittivity, and pydefect 0.10.1 for the correction", "known_error": "Seven anion vacancies' levels were 0.6 eV from measured ones on average; formation energies were 0.5 eV off for Schottky and Frenkel pairs, nearly all in halides, and a like calculation of neutral oxygen vacancies was 0.8 eV off."}, "notes": ["Charges from +2 to 0 were calculated, in a supercell of 64 atoms whose images lie 11.1 Å apart. There, at one mean-value k-point, away from Γ, VASP relaxed six defect structures with PBEsol, and then, with r²SCAN, the best at each charge that the defect held. A relaxation stops, often at its first step in the second functional, once it is predicted to gain under 4 meV more in the first or 8 meV in the second, and that gain is counted. One that runs out of steps may have up to 50 meV left. The size correction (after Kumagai and Oba) uses a static permittivity of 22 to 44 by axis.", "O₂ is taken as no richer than at 1000 K and 1 bar, and all else is at 0 K.", "The remaining notes are on the crystal's structure and ground state.", "r²SCAN binds monovalent Cu in oxides too weakly against divalent Cu and the metal, by about 0.1 eV for each Cu atom in our test against measurement. So it makes Cu₂O unstable against CuO and Cu, though the real one is stable.", "The ground state's two gaps alone don't show whether spin–orbit coupling has inverted the bands.", "r²SCAN puts Cu's and Ag's filled d levels too high, so such a compound's gap is typically 0.6 to 1.1 eV too narrow, and can close.", "With spin–orbit coupling a gap in r²SCAN is usually too narrow, unless the bands are inverted, so it needn't be nearer the real one than the gap without."], "caution": "Some of these results are doubtful; see the notes after them.", "structure": {"cell": {"a": 3.924, "c": 8.579}, "sites": [["La", "1a", 0, 0, 0], ["Bi", "1b", 0.5, 0.5, 0.2965], ["Cu", "2c", 0.5, 0, 0.6567], ["O", "2c", 0.5, 0, 0.1614], ["S", "1a", 0, 0, 0.5071], ["S", "1b", 0.5, 0.5, 0.8286]], "relaxed_in": "r²SCAN", "starting_structure": "a calculated one from the Open Quantum Materials Database"}, "values": {"host_band_gap_eV": 1.42, "stable_charges": [2, 0], "further_charges_may_be_stable": true, "transition_levels": [{"charges": "+2/0", "above_valence_band_eV": 0.85, "below_conduction_band_eV": 0.57}], "formation_energy_with_fermi_level_at_valence_band_top_eV": {"+2": 0.24, "0": 1.94}, "formation_energy_with_fermi_level_in_mid_gap_eV": 1.66, "growth_for_these_energies": {"favours_the_defect": "most", "chemical_potentials_from_elements_at_0_K_eV": {"O": -2.33}, "in_equilibrium_with": ["elemental Bi", "elemental Cu", "solid BiCuOS from OQMD", "solid BiCuS₂ from the Materials Project"]}, "opposite_growth": {"chemical_potentials_from_elements_at_0_K_eV": {"O": -2.29}, "in_equilibrium_with": ["elemental Cu", "solid BiCuOS from OQMD", "solid LaCuOS from the Materials Project", "solid BiCuS₂ from the Materials Project", "solid La₂O₂(SO₄) from the Materials Project"], "adds_to_formation_energy_eV": 0.04}}, "ground_state": {"method": "r²SCAN", "program": "our DFT code", "energy_above_hull_meV_per_atom": 2, "magnetic_order": "none"}, "notes_on_the_results": {"notes": ["Aligned by the mean electrostatic potential, HSE06's valence-band top lies 0.66 eV below r²SCAN's, and its conduction-band bottom 0.01 eV above r²SCAN's, whose gap is 0.75 eV with the supercell's settings. These values leave out spin–orbit coupling, which narrows the ground state's gap by 0.22 eV. Unless it is said below, a deep level stays put while those edges move, so its depth changes by that edge's shift.", "The level (+2/0) is where those two charges cross, but the charge +1 may be stable between them, since not every starting structure settled in the search for a distortion that traps its electron. The charge of 0 may not be stable at all, since the state at a charge of +1 may lie lower.", "At a charge of +2, its 2 nearest Bi (at first 2.28 Å away) move about 0.35 Å outwards, its 2 nearest La (at first 2.40 Å away) move about 0.1 Å outwards, and its 4 nearest O (at first 2.77 Å away) move about 0.15 Å inwards. At a charge of 0, its 2 nearest Bi (at first 2.28 Å away) move about 0.2 Å inwards, its 2 nearest La (at first 2.40 Å away) move about 0.1 Å outwards, and its 4 nearest O (at first 2.77 Å away) move about 0.05 Å inwards.", "These energies put the crystal 2 meV per atom above its competing phases of other formulas, which is within the functional's error, so it is taken as level with them, which narrows the chemical potentials' range or fixes them.", "No run was made at a negative charge, since the search stops where PBEsol shows no level of the defect's own for more electrons, so such a state isn't ruled out. Not every starting structure settled in the search for a distortion that traps an electron at a charge of +2, so a lower state at a charge of +1 may have been missed.", "These further numbers aren't settled. By r²SCAN's own states, at +2, +1 and 0, (+2/+1) lies 0.21 eV inside the conduction band. A carrier in a wide orbital is counted from its band edge there, and moves with it from r²SCAN to HSE06. The energy of so spread a hole depends on the cell. At its one k-point, the perfect crystal's highest filled level lies 0.06 eV below the valence-band top."]}, "run_times": {"this_property": ["Our DFT code, r²SCAN single point, 2 runs (8 atoms): 11 s (64 k-points) and 16 s (294 k-points) on 4 vCPUs (Intel Xeon).", "Our DFT code, HSE06 single point (8 atoms, 128 k-points): 41 s on 16 vCPUs (Intel Xeon).", "Our DFT code, r²SCAN single point with band energies (8 atoms, 128 k-points, bands at 4 k-points): 11 s on 4 vCPUs (Intel Xeon).", "Our DFT code, r²SCAN DFPT Γ-point phonons, permittivity and Born charges with their ground state (8 atoms, 294 k-points, further k-points of its own for the field's response): 53 s on 16 vCPUs (AMD EPYC).", "pydefect, finite-size charge corrections, 6 runs: 2 s each on 4 vCPUs (Intel Xeon), summing to 12 s.", "Its runs, timed or not, include those on the perfect crystal, and any on an element, but not those behind its hull of competing phases."]}}